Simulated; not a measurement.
{"title": "HF turning NH₂ into NH₃, on AlN(10-10), with one F on each top Al and one H on each top N (after 1 HF)", "sort": "an anion's removal by an acid", "process": "chemical etching, by neutral molecules or atoms in a vacuum, with no ions, light or solvent", "equation": "*Al + *NH₂ + HF(g) → *Al–F + NH₃(g)", "notation": "A star marks an atom that is bound to the rest of the solid, a dot a dangling bond, and (g) one molecule or atom in the gas. A cation is written with every halogen that touches it, shared ones included, and without its other anions, so that isn't its valence.", "surface": "AlN(10-10), with one F on each top Al and one H on each top N. The surface had already been through *Al + *NH + HF(g) → *Al–F + *NH–H. Each earlier step gave the lowest such product that a search found, whatever its barrier.", "molecules": ["HF, hydrogen fluoride"], "series": [{"series": "A molecule parts over two of the surface's atoms (the etchant: HF; the proton's relay: none; the earlier steps: 1 × HF on one anion; the atoms to which its halves are drawn: a cation and NH₂)", "what_changes": "the surface and its site", "here": "AlN(10-10), with one F on each top Al and one H on each top N; Al and NH₂"}], "method": {"slab": "The slab was cut from the bulk crystal, with 4 bilayers and the same ending on its back. That and the lowest 2 bilayers are held. The best arrangements from annealing with the learned potential PET-MAD-S were at most 0.01 eV lower in DFT. For this record DFT relaxed all but the 60 held atoms of the slab's 122 (Al₄₈N₄₈H₁₃F₁₃), in a periodic cell of 10.56 by 9.95 Å at 118° (0.93 nm²) that is 27.5 Å high. The cell's sides and the held atoms' places were set beforehand, with our DFT code, another plane-wave PAW code.", "dft": "Plane-wave PAW DFT in VASP 6.6.1, with a cutoff of 500 eV, the Γ point alone, Gaussian smearing of 0.01 eV and a dipole correction. Each gas is one molecule in a box, at the same cutoff. The PAW datasets are VASP's Al, F_GW_new, H_GW and N_GW_new, whose projectors are applied in real space on slabs. Structures were converged on r²SCAN+rVV10's own forces, to 0.03 eV/Å unless a doubt says otherwise, by our optimiser, in which a learned potential only chooses the next point. Each energy is then a single point from a fresh start, with its total moment held at a whole number. Where a closed shell on a slab had orbitals that polarise easily, or a narrow gap, a start with opposed moments was tried too, and a triplet if that won, if the gap was narrow or, in r²SCAN+rVV10, if one atom had filled and empty levels close together. A molecule with a small gap was tried at other total moments. Other methods began from r²SCAN+rVV10's moments, and on a slab kept an open shell's total. The lowest state is given, and that search can miss a lower one. The values in HSE06-D3(BJ), rev-vdW-DF2 and RPBE are such single points on r²SCAN+rVV10's structures, and not those methods' own minima or saddles. RPBE has no dispersion term, so can put a state that dispersion binds, as it does a large adsorbed molecule, far too high. Short launches in RPBE start each run, seed its spins, and print the charges of r²SCAN+rVV10's orbitals, which they then hold still. Their energies and forces, of which VASP can warn, aren't used. HSE06's exact exchange is on VASP's coarser grid (PRECFOCK = Fast), which by an estimate puts about 1% of such cases off by 0.02 to 0.05 eV, or over 10% of a small value.", "search": "Paths were searched with the potential PET-MAD (PET-MAD-S 1.6, learned from r²SCAN without spin), with D3(BJ) added. From 4 choices of reacting atoms it relaxed 99 poses with the bonds half made, tried to climb from 7 of them to saddles, and drove the bonds from 10 other starts, and found 4 paths, repeats included. The choices were of these sorts: over two bonded atoms; over two atoms that aren't bonded. 4 of the lowest paths were then tried in DFT. The record gives one that runs downhill from the gas if there is one, and otherwise the lowest, preferring those without side reactions. Each saddle has a negative curvature in DFT, and was followed down on both sides. A lower path, or another reaction altogether, may exist. Any barrier between the gas and the path's start wasn't searched for in DFT. Beside those counts, a second search from 24 new starts, with another learned potential, offered DFT one further path. The lowest product was also sought by a second search, from new starts.", "zero_point_terms": "They are harmonic, from the vibrations of 18 atoms at and around the reacting bonds, with all the others held. DFT's are from central differences of 0.03 Å, which soften the turning of an X–H, so that a free H₂'s or HF's reads up to about 200i cm⁻¹. "}, "known_errors": ["This sort of step hasn't been checked against measurements. Where 17 saddles from the same search were set against experiments, mostly for small molecules on silicon and metals, r²SCAN+rVV10's energy from the gas was off by 0.38 eV on average (70% of their mean size), and too low in 16. These checks, and any counts of repeated searches, are from calculations in our DFT code, another code. The quickest 26 of 28 steps that were searched afresh in both codes had the same sort of outcome, though in one a search found only a part of the path. Their r²SCAN+rVV10 barriers and other energies differed by a mean 0.018 eV (under 2%), and by at most 0.05 eV but for two reaction energies (0.13 and 0.28 eV), whose searches probably found different products. The other 2 weren't compared.", "In a random 44 steps with a whole barrier, a harder search from another seed moved that by a mean 0.04 eV (3%), and lowered no highest saddle by over 0.05 eV, but in two it found only a barrier 0.3 or 0.5 eV (5 or 48%) higher. Of eight with a partial or stray path, it lowered one by 1.05 eV (75% of those barriers' mean). Of 11 with no barrier, it gave a saddle in one. ", "Energies are electronic ones, extrapolated to no smearing, with no zero-point, thermal or entropy terms and no spin–orbit coupling. They hold for this slab and coverage, and the slab's size wasn't varied for this case.", "A surface that earlier steps prepared may not be in its lowest form. "], "doubts": ["Some of these results are doubtful; see the notes after them."], "reacting_bonds": {"mechanism_searched": "The molecule's F goes to Al. Its H goes to NH₂, which leaves as NH₃.", "site_and_mechanism": "over two atoms that aren't bonded", "bonds_to_form": ["Al90–F123", "N91–H124"], "bonds_to_break": ["F123–H124"], "bonds_free_to_break_or_stay": ["N91–Al74", "N91–Al85"]}, "outcome": "One saddle was found on the path. The step's largest rise is from the path's end to the products apart.", "values": [{"quantity": "barrier, for a later part of the step", "definition": "The energy of the saddle less that of the adsorbed complex. The path itself starts 0.08 eV above the latter, and no barrier between those two was calculated.", "eV": {"r²SCAN+rVV10": 0.11, "HSE06-D3(BJ)": 0.18, "rev-vdW-DF2": 0.03, "RPBE": -0.04}, "agreement": "The slab's 3 methods with dispersion span 0.15 eV, or 136% of r²SCAN+rVV10's value. RPBE, without dispersion, has the opposite sign to r²SCAN+rVV10.", "zero_point_term_to_add_eV": {"r²SCAN+rVV10": -0.06}}, {"quantity": "saddle's energy from the gas, for a later part of the step", "definition": "The energy of the saddle less that of the reactants apart. It's negative where the saddle lies below the gas's level.", "eV": {"r²SCAN+rVV10": -0.49, "HSE06-D3(BJ)": -0.33, "rev-vdW-DF2": -0.46, "RPBE": -0.22}, "agreement": "The slab's 3 methods with dispersion agree on the sign, and span 0.16 eV, or 33% of r²SCAN+rVV10's value. RPBE, without dispersion, has the same sign as r²SCAN+rVV10.", "zero_point_term_to_add_eV": {"r²SCAN+rVV10": 0.02}}, {"quantity": "reverse barrier, for a part of the step", "definition": "The energy of the saddle less that of the path's end.", "eV": {"r²SCAN+rVV10": 1.72, "HSE06-D3(BJ)": 1.6, "rev-vdW-DF2": 1.61, "RPBE": 1.48}, "agreement": "The slab's 3 methods with dispersion span 0.12 eV, or 7% of r²SCAN+rVV10's value.", "zero_point_term_to_add_eV": {"r²SCAN+rVV10": -0.11}}, {"quantity": "largest rise", "definition": "Each method's own largest rise from one state to a later one, between the reactants and the products, among the states that it calculated. In r²SCAN+rVV10 it's from the path's end to the products apart.", "eV": {"r²SCAN+rVV10": 1.25, "HSE06-D3(BJ)": 1.13, "rev-vdW-DF2": 1.15, "RPBE": 0.48}, "agreement": "The slab's 3 methods with dispersion span 0.12 eV, or 10% of r²SCAN+rVV10's value.", "zero_point_term_to_add_eV": {"r²SCAN+rVV10": -0.14}}, {"quantity": "adsorption energy", "definition": "The energy of the adsorbed complex less that of the reactants apart. It's negative where the gas binds, before it reacts. Only places near the reacting sites were searched.", "eV": {"r²SCAN+rVV10": -0.59, "HSE06-D3(BJ)": -0.51, "rev-vdW-DF2": -0.5, "RPBE": -0.18}, "agreement": "The slab's 3 methods with dispersion agree on the sign, and span 0.09 eV, or 15% of r²SCAN+rVV10's value. RPBE, without dispersion, has the same sign as r²SCAN+rVV10.", "zero_point_term_to_add_eV": {"r²SCAN+rVV10": 0.08}}, {"quantity": "reaction energy", "definition": "The energy of the products apart less that of the reactants apart. It's negative where the step releases energy. The surface after was relaxed from this path's end, and may not be in its lowest form.", "eV": {"r²SCAN+rVV10": -0.96, "HSE06-D3(BJ)": -0.8, "rev-vdW-DF2": -0.92, "RPBE": -1.22}, "agreement": "The slab's 3 methods with dispersion agree on the sign, and span 0.16 eV, or 17% of r²SCAN+rVV10's value. RPBE, without dispersion, has the same sign as r²SCAN+rVV10.", "zero_point_term_to_add_eV": {"r²SCAN+rVV10": -0.01}}, {"quantity": "reaction energy before anything leaves", "definition": "The energy of the path's end less that of the reactants apart.", "eV": {"r²SCAN+rVV10": -2.21, "HSE06-D3(BJ)": -1.93, "rev-vdW-DF2": -2.07, "RPBE": -1.7}, "agreement": "The slab's 3 methods with dispersion agree on the sign, and span 0.28 eV, or 13% of r²SCAN+rVV10's value. RPBE, without dispersion, has the same sign as r²SCAN+rVV10.", "zero_point_term_to_add_eV": {"r²SCAN+rVV10": 0.14}}, {"quantity": "desorption energy of what leaves", "definition": "The energy of the products apart less that of the path's end. It includes the surface's relaxation afterwards, and no barrier to it was searched for.", "eV": {"r²SCAN+rVV10": 1.25, "HSE06-D3(BJ)": 1.13, "rev-vdW-DF2": 1.15, "RPBE": 0.48}, "agreement": "The slab's 3 methods with dispersion agree on the sign, and span 0.12 eV, or 10% of r²SCAN+rVV10's value. RPBE, without dispersion, has the same sign as r²SCAN+rVV10.", "zero_point_term_to_add_eV": {"r²SCAN+rVV10": -0.14}}], "states": {"about": "All of these are r²SCAN+rVV10's, unless a key names another method. An atom's number is its place in the cell, and a bonded neighbour is any atom within about 1.3 times the sum of the covalent radii, which at a saddle can be a mere contact. Energies count from the surface before the step, with any arriving gas far away. An imaginary wavenumber is from DFT's curvature along a direction that the optimiser's model gave, so its size is roughly a lower limit. Stiff vibrations are the harmonic ones above 1300 cm⁻¹, of the atoms around the reacting bonds alone. A slab's gap and edges are those of the whole thin slab at its k-points, surface states and underside included, so they aren't the material's own. Where a molecule has no bound empty level, its LUMO is a state of its box. The dipole is the whole cell's, and is positive where its positive end is on top. Bader's charges are from VASP's smooth valence density, in basins that critic2 found, and in tests lay up to 0.23 e from those of our DFT code (about 6% of Si's, and 10% of H's). ", "in_order": [{"state": "the surface before the step", "is": "a minimum", "lengths_Å": {"N91–Al74": 2.13, "N91–Al85": 1.91}, "stiff_vibrations_per_cm": [1620, 3385, 3414, 3473], "bonded_neighbours_Å": {"Al74": "F121 1.82, N96 1.88, N80 1.91, N67 2.00, N91 2.13", "Al85": "F97 1.69, N79 1.91, N91 1.91, N81 1.95", "Al90": "F102 1.67, N84 1.87, N96 1.88, N79 1.89", "N91": "H122 1.02, H103 1.02, Al85 1.91, Al74 2.13"}, "bader_charges_e": {"Al74": 2.45, "Al85": 2.44, "Al90": 2.44, "N91": -1.65}, "gap_eV": {"r²SCAN+rVV10": 5.2, "HSE06-D3(BJ)": 5.97}, "band_edges_from_the_vacuum_eV": {"r²SCAN+rVV10": {"highest_filled": -8.25, "lowest_empty": -3.05}, "HSE06-D3(BJ)": {"highest_filled": -8.88, "lowest_empty": -2.91}}, "dipole_e_Å": 0.14}, {"state": "the arriving gas", "is": "a molecule of HF", "lengths_Å": {"F123–H124": 0.92}, "stiff_vibrations_per_cm": [4055], "bonded_neighbours_Å": {"F123": "H124 0.92", "H124": "F123 0.92"}, "bader_charges_e": {"F123": -0.77, "H124": 0.77}, "homo_lumo_gap_eV": {"r²SCAN+rVV10": 9.72, "HSE06-D3(BJ)": 10.73}}, {"state": "the adsorbed complex", "is": "a minimum off the path, the lowest that was found with the gas whole, which may lie at another site", "energy_eV": -0.59, "lengths_Å": {"F123–H124": 0.94, "H124–F101": 1.69, "F123–H108": 1.95}, "stiff_vibrations_per_cm": [1621, 3342, 3412, 3471, 3630], "bonded_neighbours_Å": {"F101": "Al89 1.69", "H108": "N96 1.03", "F123": "H124 0.94", "H124": "F123 0.94"}, "bader_charges_e": {"F101": -0.86, "H108": 0.48, "F123": -0.8, "H124": 0.8, "sum over the atoms from the gas": -0.01}, "gap_eV": {"r²SCAN+rVV10": 5.21, "HSE06-D3(BJ)": 5.98}, "dipole_e_Å": 0.11}, {"state": "the path's start", "is": "a minimum", "energy_eV": -0.51, "lengths_Å": {"Al90–F123": 3.22, "N91–H124": 1.55, "F123–H124": 1.0, "N91–Al74": 3.58, "N91–Al85": 1.85}}, {"state": "the saddle", "is": "a saddle", "energy_eV": -0.49, "lengths_Å": {"Al90–F123": 2.86, "N91–H124": 1.42, "F123–H124": 1.05, "N91–Al74": 3.76, "N91–Al85": 1.87}, "angles_deg": {"H124–F123–Al90": 103, "F123–H124–N91": 169, "Al74–N91–H124": 66, "Al85–N91–H124": 98}, "stiff_vibrations_per_cm": [1304, 1596, 1897, 3214, 3481, 3563], "bonded_neighbours_Å": {"Al74": "F121 1.80, N80 1.83, N96 1.84, N67 1.84", "Al85": "F97 1.71, N91 1.87, N81 1.94, N79 1.97", "Al90": "F102 1.67, N96 1.89, N79 1.90, N84 1.92", "N91": "H122 1.01, H103 1.02, Al85 1.87", "F123": "H124 1.05", "H124": "F123 1.05"}, "bader_charges_e": {"Al74": 2.43, "Al85": 2.44, "Al90": 2.44, "N91": -1.57, "F123": -0.8, "H124": 0.67}, "gap_eV": {"r²SCAN+rVV10": 4.55, "HSE06-D3(BJ)": 5.46}, "dipole_e_Å": -0.15}, {"state": "the path's end", "is": "a minimum", "energy_eV": -2.21, "lengths_Å": {"Al90–F123": 1.97, "N91–H124": 1.02, "F123–H124": 2.24, "N91–Al74": 4.15, "N91–Al85": 2.1}, "stiff_vibrations_per_cm": [1335, 1639, 1677, 3351, 3374, 3468, 3492], "bonded_neighbours_Å": {"Al74": "N80 1.83, N67 1.84, N96 1.85, F121 1.84", "Al85": "F97 1.72, F123 1.81, F121 2.29, N79 2.02, N81 2.03, N91 2.10", "Al90": "F102 1.69, F123 1.97, N79 1.91, N96 1.92, N84 2.04", "N91": "H124 1.02, H103 1.02, H122 1.02, Al85 2.10", "F123": "Al85 1.81, Al90 1.97", "H124": "N91 1.02"}, "bader_charges_e": {"Al74": 2.43, "Al85": 2.49, "Al90": 2.47, "N91": -1.42, "F123": -0.89, "H124": 0.48}, "gap_eV": {"r²SCAN+rVV10": 5.22, "HSE06-D3(BJ)": 6.0}, "dipole_e_Å": 0.36, "other_bonds_since_the_reactants": "Al85–F123 formed"}, {"state": "the surface after the step", "is": "a minimum", "lengths_Å": {"Al90–F123": 2.68}, "stiff_vibrations_per_cm": [3344], "bonded_neighbours_Å": {"Al74": "F121 1.79, N80 1.84, N96 1.86, N67 1.86", "Al85": "F97 1.69, F123 1.69, N79 1.92, N81 1.96", "Al90": "F102 1.67, N79 1.89, N96 1.90, N84 1.92", "F123": "Al85 1.69"}, "bader_charges_e": {"Al74": 2.44, "Al85": 2.46, "Al90": 2.44, "F123": -0.85}, "gap_eV": {"r²SCAN+rVV10": 5.26, "HSE06-D3(BJ)": 6.04}, "band_edges_from_the_vacuum_eV": {"r²SCAN+rVV10": {"highest_filled": -9.04, "lowest_empty": -3.78}, "HSE06-D3(BJ)": {"highest_filled": -9.68, "lowest_empty": -3.65}}, "dipole_e_Å": -0.25, "other_bonds_since_the_reactants": "Al85–F123 formed"}, {"state": "the leaving gas", "is": "a molecule of NH₃", "lengths_Å": {"N91–H124": 1.01}, "stiff_vibrations_per_cm": [1663, 1664, 3449, 3570, 3574], "bonded_neighbours_Å": {"N91": "H122 1.01, H103 1.01, H124 1.01", "H124": "N91 1.01"}, "bader_charges_e": {"N91": -1.22, "H124": 0.41}, "homo_lumo_gap_eV": {"r²SCAN+rVV10": 6.2, "HSE06-D3(BJ)": 6.75}}]}, "structures": {"about": "Positions in Å of the reacting groups and the atoms that hold them, with the vacuum along +z. The minima and saddles are r²SCAN+rVV10's. The slab is periodic in its plane, so two bonded atoms may be printed a cell apart.", "the path's start": "N67 0.27 -0.53 13.80; Al74 -0.13 0.00 15.52; N79 1.50 -2.66 15.71; N80 -0.92 1.65 15.58; N81 4.15 -1.27 15.70; N84 -1.28 -4.16 15.61; Al85 2.68 -1.67 16.93; Al90 -0.17 -2.94 16.55; N91 2.16 -0.48 18.24; N96 -1.07 -1.28 16.47; F97 3.17 -2.77 18.14; F102 0.11 -3.58 18.06; H103 2.66 -0.70 19.10; F121 1.55 0.38 16.03; H122 2.00 0.52 18.23; F123 -0.25 -0.84 18.99; H124 0.72 -0.75 18.74", "the saddle": "N67 0.27 -0.53 13.80; Al74 -0.13 -0.01 15.53; N79 1.49 -2.64 15.73; N80 -0.91 1.65 15.58; N81 4.16 -1.28 15.69; N84 -1.28 -4.16 15.61; Al85 2.71 -1.64 16.91; Al90 -0.18 -2.93 16.60; N91 2.45 -0.36 18.24; N96 -1.09 -1.28 16.45; F97 3.05 -2.79 18.13; F102 0.02 -3.73 18.05; H103 3.04 -0.57 19.04; F121 1.55 0.35 16.06; H122 2.28 0.64 18.23; F123 0.16 -1.08 18.75; H124 1.15 -0.76 18.64", "the path's end": "N67 0.28 -0.54 13.81; Al74 -0.11 -0.02 15.54; N79 1.52 -2.70 15.67; N80 -0.88 1.65 15.58; N81 4.12 -1.24 15.73; N84 -1.27 -4.12 15.63; Al85 2.57 -1.58 16.99; Al90 -0.08 -2.85 16.70; N91 2.85 -0.10 18.45; N96 -1.13 -1.26 16.45; F97 3.30 -2.60 18.16; F102 -0.11 -3.85 18.06; H103 3.82 0.05 18.74; F121 1.60 0.30 16.13; H122 2.35 0.79 18.43; F123 0.95 -1.58 17.81; H124 2.42 -0.62 19.21"}, "notes_on_the_results": {"doubts": ["By the path's start N91 has already moved by over 1 Å, with Al74–N91 parted. No saddle was located for that, and one may lie higher."]}, "run_times": ["search for the lowest product with the learned potential PET-MAD and D3(BJ), 2 runs (122 to 124 atoms): 271 to 322 s each on 16 vCPUs (AMD EPYC, Intel Xeon).", "r²SCAN+rVV10 relaxation in VASP, with the learned potential PET-MAD choosing the steps, 12 runs (120 to 124 atoms): 178 to 606 s each on 32 vCPUs (AMD EPYC).", "r²SCAN+rVV10 single point in VASP, after a rough start in RPBE, 15 runs (120 to 124 atoms): 168 to 312 s each on 32 vCPUs (AMD EPYC, Intel Xeon).", "r²SCAN+rVV10 relaxation of a molecule in VASP, with the learned potential PET-MAD choosing the steps, 3 runs (2 to 4 atoms): 79 to 112 s each on 8 vCPUs (AMD EPYC).", "r²SCAN+rVV10 single point of a molecule in VASP, after a rough start in RPBE, 3 runs (2 to 4 atoms): 94 to 143 s each on 8 vCPUs (AMD EPYC, Intel Xeon).", "relaxations with the learned potential PET-MAD and D3(BJ), 2 runs (120 to 122 atoms): 214 to 325 s each on 8 vCPUs (AMD EPYC).", "search for the step's paths with the learned potential PET-MAD and D3(BJ) (124 atoms): 3,193 s on 16 vCPUs (AMD EPYC).", "starts for a second search with the learned potential PET-MAD and D3(BJ) (124 atoms): 425 s on 8 vCPUs (AMD EPYC).", "searches for saddles and their ends with a learned potential, and not DFT (124 atoms): 207 s on one shared H100.", "single points on a second search's paths with the learned potential PET-MAD and D3(BJ) (124 atoms): 76 s on 4 vCPUs (Intel Xeon).", "r²SCAN+rVV10 search for saddles and their ends in VASP, with the learned potential PET-MAD choosing the steps (124 atoms): 3,421 s on 32 vCPUs (AMD EPYC).", "first guesses at the step's saddles with the learned potential PET-MAD and D3(BJ) (124 atoms): 175 s on 16 vCPUs (Intel Xeon).", "relaxations with a learned potential, and not DFT (120 atoms): 30 s on one shared H100.", "checks of the proposed structures with the learned potential PET-MAD and D3(BJ) (124 atoms): 59 s on 8 vCPUs (AMD EPYC).", "rev-vdW-DF2 single point in VASP, after a rough start in RPBE, 6 runs (120 to 124 atoms): 116 to 155 s each on 16 vCPUs (AMD EPYC, Intel Xeon).", "RPBE single point in VASP, after a rough start in RPBE, 6 runs (120 to 124 atoms): 91 to 157 s each on 16 vCPUs (AMD EPYC, Intel Xeon).", "HSE06-D3(BJ) single point in VASP, after a rough start in RPBE, 6 runs (120 to 124 atoms): 243 to 338 s each on 32 vCPUs (AMD EPYC, Intel Xeon).", "rev-vdW-DF2 single point of a molecule in VASP, after a rough start in RPBE, 2 runs (2 to 4 atoms): 34 to 61 s each on 8 vCPUs (AMD EPYC, Intel Xeon).", "RPBE single point of a molecule in VASP, after a rough start in RPBE, 2 runs (2 to 4 atoms): 20 to 26 s each on 8 vCPUs (AMD EPYC, Intel Xeon).", "HSE06-D3(BJ) single point of a molecule in VASP, after a rough start in RPBE, 2 runs (2 to 4 atoms): 30 to 39 s each on 8 vCPUs (AMD EPYC, Intel Xeon).", "r²SCAN+rVV10 force constants by finite differences in VASP, 5 runs (120 to 124 atoms): 3,184 to 5,892 s each on 32 vCPUs (AMD EPYC, Intel Xeon).", "r²SCAN+rVV10 force constants by finite differences in VASP, 2 runs (2 to 4 atoms): 263 to 912 s each on 8 vCPUs (AMD EPYC, Intel Xeon)."]}